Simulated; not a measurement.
{"formula": "Ca2Pt3Si", "space_group": "R-3m", "property": "electron–phonon coupling and superconductivity", "method": {"name": "Harmonic phonons and their coupling to the electrons by linear response in PBEsol, with spin–orbit coupling, and then the isotropic Eliashberg equations, with an assumed μ* of 0.13, the conventional value (arXiv:cond-mat/9604124), which we take at the phonons' root mean square energy", "program": "dft", "known_error": "In our tests on 11 heavy superconductors it gave 0.4 to 3.4 times the measured transition temperatures, and typically 0.8 times."}, "notes": ["The mesh of phonons stands for a supercell 12 Å wide. The electrons' smearing of 0.4 eV, with which the phonons were calculated, can hide a weak charge-density wave. For the sums over the Fermi surface, the phonons and their coupling were interpolated onto a much denser mesh.", "Our own script gets the gap at 0 K, which is Δ and not 2Δ, from the isotropic transition by Mitrović's fit, the coherence length from that gap, and the penetration depth from λ and the plasma energy, as means over directions for a crystal without defects.", "It's in PBEsol since we don't run r²SCAN's linear response with spin–orbit coupling."], "caution": "Some of these results are doubtful; see the notes after them.", "values": {"electron_phonon_coupling_lambda": 0.42, "lambda_by_the_element_that_moves": {"Ca": 0.09, "Pt": 0.25, "Si": 0.08}, "three_lowest_branches_share_of_lambda_percent": 26, "most_strongly_coupled_share_of_the_zone_that_gives_half_of_lambda_percent": 43, "superconducting_temperature_K": 0.4, "superconducting_temperature_at_other_mu_star_K": {"0.10": 0.86, "0.16": 0.15}, "superconducting_temperature_anisotropic_K": 0.54, "superconducting_temperature_by_mcmillans_formula_K": 0.47, "superconducting_temperature_by_allen_and_dynes_formula_K": 0.48, "superconducting_gap_meV": 0.06, "london_penetration_depth_nm": 55, "coherence_length_nm": 1200, "sommerfeld_coefficient_with_phonon_enhancement_mJ_per_K2_per_mol_of_formula_units": 9.5, "states_of_both_spins_at_fermi_level_per_eV_per_atom": 0.47, "plasma_energy_eV": 4.3, "root_mean_square_fermi_speed_1e6_m_per_s": 0.51, "coupling_weighted_logarithmic_mean_phonon_energy_meV": 15, "coupling_weighted_root_mean_square_phonon_energy_meV": 20, "lambda_times_mean_square_phonon_energy_meV2": 170, "phonon_energy_below_which_half_of_lambda_lies_meV": 16, "highest_phonon_energy_meV": 41}, "structure": {"cell": {"a": 5.572, "c": 11.991}, "sites": [["Ca", "6c", 0, 0, 0.3747], ["Pt", "9d", 0.5, 0, 0.5], ["Si", "3a", 0, 0, 0]], "relaxed_in": "r²SCAN", "starting_structure": "a calculated one from the Open Quantum Materials Database"}, "ground_state": {"method": "r²SCAN", "program": "dft", "energy_above_hull_meV_per_atom": 5, "magnetic_order": "none"}, "notes_on_the_results": {"notes": ["The values aren't for the structure given, but for the one to which it relaxes again in PBEsol without spin–orbit coupling, where its volume is 1.9% smaller.", "The density of states is averaged over much less than 0.1 eV, and a mean over that range differs from it.", "The anisotropic transition temperature is from equations that let the gap vary over the Fermi surface, and follow the density of states away from the Fermi level. At a quarter of that temperature, the middle 90% of the states at the Fermi level have gaps of 0.044 to 0.098 meV, a spread of 72% of their mean. With a transition under 1 K, that spread is unsure, and isn't among the values.", "With an eighth of the points on the mesh for the Fermi surface, λ comes out within 1%, and the transition within 0.1 K. The full mesh's density of states is within 3% of the converged one. The phonons' own mesh wasn't refined. At q = (0, 0, 1.5) and q = (0.5, 0, 0.5) in the reciprocal axes of the cell that is given, where a distortion would double the primitive cell, the phonons are merely interpolated, so an instability there could be missed."]}, "run_times": {"this_property": ["PBEsol single point, 2 runs (6 atoms): 5 s (80 k-points) and 12 s (10×10×10 k-mesh) on 4 vCPUs (Intel Xeon).", "PBEsol relaxation (6 atoms, 500 k-points, 5 steps): 12 s on 4 vCPUs (Intel Xeon).", "PBEsol+SOC DFPT electron–phonon coupling with its ground state, Boltzmann resistivity and Eliashberg equations (6 atoms, 432 k-points, 16-point q-mesh, 8,192-point fine k- and q-mesh): 53 min on 60 vCPUs (Intel Xeon).", "Together these used 53 vCPU-hours."]}}